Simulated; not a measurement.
{"formula": "HfNbNiGe2", "space_group": "C2/m", "property": "optical response and colour of a metal", "method": {"name": "r²SCAN", "program": "dft", "known_error": "In our tests on 21 metals, its reflectance near 633 nm missed the measured one by 4 percentage points in the median, but by 19 to 28 in copper, TiN and AuAl₂, and in an earlier test by 38 in VN."}, "notes": ["The spectrum is that of independent particles, without local fields or spin–orbit coupling. The free electrons' damping isn't calculated, but taken as 0.1 eV. The transitions between bands are smeared by 0.1 eV, and their lifetimes, which would smooth peaks and dips, are left out.", "A reflectance is a flat surface's at normal incidence, and the colour is that of its mirror reflection in daylight. They and ε are means over polarisations. The film is free-standing and has that mean ε, and the sunlight is AM1.5G. The sphere is far smaller than the wavelength, and a value for a range is a mean over photon energy.", "The lowest plasmon is taken as the first energy at which ε₁ rises through zero with an ε₂ under 2, or under 5 if that zero is sharp. The strongest peak of energy loss can lie far higher. Over 8 eV ε₁ often grazes zero, so the plasmon can be many eV wide, and another zero could have counted. Its energy hasn't been tested against measurement."], "structure": {"cell": {"a": 9.646, "b": 3.898, "c": 9.461, "beta": 118.07}, "sites": [["Hf", "4i", 0.0082, 0, 0.1791], ["Nb", "4i", 0.1875, 0, 0.604], ["Ni", "4i", 0.2886, 0, 0.1594], ["Ge", "4i", 0.3468, 0, 0.9353], ["Ge", "4i", 0.4666, 0, 0.6124]], "relaxed_in": "r²SCAN", "starting_structure": "a calculated one from the Open Quantum Materials Database"}, "values": {"unscreened_plasma_energy_of_free_electrons_eV": 2.53, "least_unscreened_plasma_energy_over_polarisations_eV": 2.25, "polarisation_of_plasmon_and_onset": "in the direction in which the crystal conducts best", "lowest_plasmon_eV": 19.05, "interband_onset_eV": null, "reflectance_percent": {"450 nm": 48, "550 nm": 50, "633 nm": 50, "650 nm": 50}, "permittivity_at_633_nm": {"ε1": 7.9, "ε2": 21}, "interband_ε2": {"0.5 eV": 47, "0.75 eV": 31, "1 eV": 28, "1.25 eV": 27, "1.5 eV": 24, "2 eV": 21, "3 eV": 16, "5 eV": 11}, "colour_CIELAB": {"L*": 76, "a*": -1, "b*": 2, "C*": 2}, "sunlight_absorbed_by_an_opaque_piece_percent": 48, "daylight_through_a_10_nm_film_percent": 22, "width_of_hyperbolic_range_eV": 0.0, "absorption_of_a_small_sphere_in_water_um2_per_um3": {"400 to 700 nm": 12, "700 to 1350 nm": 4.6}, "mean_interband_ε2_from_800_to_2500_nm": 30}, "ground_state": {"method": "r²SCAN", "program": "dft", "energy_above_hull_meV_per_atom": 61, "magnetic_order": "none"}, "notes_on_the_results": {"notes": ["The free electrons' plasma energy is 2.53 eV (2.9 at 7° from c, 2.4 nearly perpendicular to the bc plane and 2.2 along b). The plasmon is given for light polarised in the direction in which the crystal conducts best. That polarisation's ε₁ first rises through zero at 0.75 eV, but with an ε₂ of 39 that is too damped to count as a plasmon. The lowest zero that is sharp, or has little loss, is the plasmon at 19.05 eV.", "For light polarised in the direction in which the crystal conducts best, the ε₂ of the transitions between bands is already over 1 at 0.3 eV, the lowest energy that is looked at, so no onset is given. A clear window, in which it stays under 1 just above the plasmon, is looked for only where the plasmon lies under 5 eV.", "At 633 nm, depending on the polarisation, the reflectance runs from 49 to 53%, a contrast of 4 points.", "The absorption of a small sphere of it in water has no strong, clear peak between 0.5 and 5 eV, but rises to 39 μm² per μm³ by 5 eV. The sphere's plasmon needs ε₁ near −3.5 and a small ε₂.", "From 4.97 eV to 6.53 eV, ε₁ is negative for one polarisation and positive for another, and that is the widest of several such stretches. But to count as hyperbolic it has to be larger in size than ε₂ in both, and no such range is 0.05 eV wide. Within that stretch it comes nearest at 5.48 eV, where ε is −1.1 + 10i nearly perpendicular to the bc plane and 1.5 + 11i at 4° from c."]}, "run_times": {"this_property": ["r²SCAN single point with independent-particle optics (10 atoms, 450 k-points, 164 bands, k·p interpolation between the k-points): 84 s on 16 vCPUs (Intel Xeon)."]}}